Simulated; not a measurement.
{"formula": "Ce2UN3", "space_group": "Immm", "property": "band gap", "method": {"name": "HSE06, without phonons or spin–orbit coupling", "program": "dft", "known_error": "In our tests HSE06 left no gap in two magnets that are measured to have one of about 1 eV or more."}, "notes": ["The calculation keeps the crystal's symmetry, so it could miss a gap that needs orbitals or charges to order, or atoms to pair.", "The remaining notes are on the crystal's structure and ground state.", "r²SCAN leaves the 4f electron of trivalent Ce at the Fermi level, which can make an insulator a metal. A partly filled 4f shell has several states in r²SCAN, and a calculation can end in one that is up to 0.1 eV per atom above the lowest.", "A partly filled 5f shell has several states in r²SCAN, and a calculation can end in one that is up to 0.1 eV per atom above the lowest, with another gap and another ranking of the magnetic orders. In our tests, r²SCAN's volumes for metals with moments on uranium ran from 4% too small to 7% too large. In our tests against measurement, r²SCAN bound U₂N₃ too strongly, by 0.12 to 0.15 eV per atom, though it had UN's formation energy right.", "DFT can miss strong correlation in the 5f bands of uranium, so the real states at the Fermi level may be quite different.", "r²SCAN can give a metal moments that are too large, or that the real one lacks, and can choose the wrong order."], "caution": "The crystal's structure or ground state is in some doubt; see the notes after the results.", "structure": {"cell": {"a": 3.52, "b": 5.031, "c": 10.651}, "sites": [["Ce", "4i", 0, 0, 0.3318], ["U", "2a", 0, 0, 0], ["N", "2d", 0.5, 0, 0.5], ["N", "4j", 0.5, 0, 0.1461]], "relaxed_in": "r²SCAN", "starting_structure": "a calculated one from the Alexandria database"}, "values": {"band_gap_eV": 0.0}, "ground_state": {"method": "r²SCAN", "program": "dft", "energy_above_hull_meV_per_atom": 10, "band_gap_eV": 0.0, "band_gap_with_spin_orbit_eV": 0.0, "magnetic_order": "antiferromagnetic"}, "notes_on_the_results": {"notes": ["The remaining notes are on the crystal's structure and ground state.", "The ground state's moments on uranium are the spins alone, without the orbital moments that spin–orbit coupling brings. The real moments on uranium, and their order, may be quite different, and in many such metals they vanish."]}, "run_times": {"this_property": ["HSE06 single point with band energies, 2 runs (12 atoms, 96 k-points, bands at 11 k-points, spin-polarised): 12 to 14 min each on 16 vCPUs.", "PBEsol+U single point, 4 runs (12 atoms, 18 k-points, spin-polarised): 27 s to 2.8 min each on 4 vCPUs (Intel Xeon), summing to 5.0 min.", "PBEsol+U search for the lowest filling of the orbitals (12 atoms, 18 k-points, spin-polarised, light settings): 87 s on 4 vCPUs (Intel Xeon).", "Together these used 7.4 vCPU-hours."]}}